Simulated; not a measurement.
{"formula": "Li3Zn(CO3)(PO4)", "space_group": "P2_1", "property": "spin–orbit splittings at the band edges", "method": {"name": "r²SCAN with spin–orbit coupling", "program": "dft", "known_error": "In our tests on 11 semiconductors with no atom heavier than tellurium, r²SCAN's split-off energies were typically 5% under the measured ones (in Carrier and Wei, arXiv:cond-mat/0403409), while its gaps are usually too narrow, and its spin splittings have had only one test against measurement (Sakano et al., arXiv:1205.3005)."}, "notes": ["The bands, and so the gap, were made self-consistent with spin–orbit coupling, with no atom moved.", "Coordinates of k are in the reciprocal axes of the conventional cell.", "The remaining notes are on the crystal's structure and ground state.", "The gap in r²SCAN is typically 20 to 30% too narrow, by our tests."], "caution": "The crystal's structure or ground state is in some doubt; see the notes after the results.", "structure": {"cell": {"a": 4.987, "b": 6.393, "c": 8.31, "beta": 91.27}, "sites": [["Li", "2a", 0.0392, 0, 0.0027], ["Li", "2a", 0.4165, 0.7045, 0.8171], ["Li", "2a", 0.4469, 0.8778, 0.4707], ["Zn", "2a", 0.0441, 0.2263, 0.7169], ["C", "2a", 0.4674, 0.7174, 0.1249], ["P", "2a", 0.0399, 0.2281, 0.3362], ["O", "2a", 0.0476, 0.9178, 0.7667], ["O", "2a", 0.0756, 0.5412, 0.7617], ["O", "2a", 0.1037, 0.7441, 0.5013], ["O", "2a", 0.2147, 0.7332, 0.088], ["O", "2a", 0.3435, 0.2077, 0.3658], ["O", "2a", 0.3646, 0.1916, 0.9872], ["O", "2a", 0.4552, 0.2295, 0.7268]], "relaxed_in": "r²SCAN", "starting_structure": "a calculated one from the Materials Project"}, "values": {"r²SCAN_gap_without_the_coupling_eV": 5.22, "r²SCAN_gap_with_the_coupling_eV": 5.22, "valence_top_at": "near k = (0, 0.46, 0.5)", "conduction_bottom_at": "Γ", "valence_spin_splitting_meV": 1, "conduction_spin_splitting_meV": 0, "conduction_spin_splitting_coefficient_α_eV_Å": "under 0.05"}, "ground_state": {"method": "r²SCAN", "program": "dft", "energy_above_hull_meV_per_atom": 38, "magnetic_order": "none"}, "notes_on_the_results": {"notes": ["Without the coupling, neither edge is a threefold level that lies clear of the other bands, so no split-off energy is given.", "Spins at the valence edge: the band's two branches lie within 1 meV of each other. The edge lies 0.041 Å⁻¹ from the zone-boundary point k = (0, 0.5, 0.5), where time reversal makes them meet, and 8.6 meV higher than the band there. That is more than the splitting, so the edge has been moved by something else, and no linear coefficient describes it.", "Spins at the conduction edge: the band's two branches lie within 1 meV of each other. Near Γ they have no splitting that is linear in k, or one with a coefficient under 0.05 eV Å.", "The remaining notes are on the crystal's structure and ground state.", "Learned potentials relaxed some other structures of this formula and put them higher, and DFT didn't calculate them, so one may still be lower."]}, "run_times": {"this_property": ["r²SCAN+SOC single point with band energies (26 atoms, 36 k-points, with a search for the band edges over many further k-points): 2.4 min on 16 vCPUs (Intel Xeon)."]}}